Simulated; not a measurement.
{"formula": "Mg3IrCu2", "space_group": "P-3m1", "property": "orbital make-up of the electronic states", "method": {"name": "r²SCAN, with Löwdin's projections of the states", "program": "our DFT code", "known_error": "In our tests on 61 crystals, our DFT code and VASP agreed within 0.05 eV on a centre and 1 point on a share nine times in ten, but another choice of orbitals often changes a share by 10 to 60% of itself, and typically moves a centre by 0.1 eV, or by 0.3 for an early metal's d and 0.7 for a metal's p."}, "notes": ["Our DFT code projects the states on free atoms' orbitals, made orthogonal by Löwdin's method, and our own script averages over energy, so counts and shares are approximate.", "A shell's centre is the mean energy of the middle 80% of its filled states, over all its element's atoms, and its marks are the means around their 10% and 90% points. Its count includes its share of the bonds, so a formally empty shell has one too.", "Energies are from the Fermi level, and states are counted down to −12 eV. A shell may have gaps between its marks, so its centre is a mean and needn't be a level. Weight in a distant band can pull a mark far out, and the centre too.", "Densities of states are of both spins, and are converged to about 5%, except beside narrow peaks and in dips. Those at the Fermi level are averaged over about 0.1 eV, so beside a steep edge they take in its tail.", "These states are calculated without spin–orbit coupling, which would split Ir 5d."], "caution": "Some of these results are doubtful; see the notes after them.", "values": {"filled_shells": {"Ir 5d": {"electrons_per_atom": 8.8, "centre_eV": -2.25, "lower_mark_eV": -3.9, "upper_mark_eV": -1.1}, "Cu 3d": {"electrons_per_atom": 9.8, "centre_eV": -3.12, "lower_mark_eV": -3.8, "upper_mark_eV": -2.3}}, "states_at_the_fermi_level_per_eV_per_atom": 0.28, "mean_states_per_eV_per_atom_in_ranges_from_the_fermi_level": {"−1.5 to 0 eV": 0.42, "−0.3 to 0 eV": 0.29, "0 to 0.3 eV": 0.3, "0 to 1.5 eV": 0.29}, "shares_at_the_fermi_level_percent": {"Ir 5d": 24, "Cu 3d": 7, "the rest": 69}, "states_at_the_fermi_level_per_eV_per_atom_of_its_element": {"Ir 5d": 0.41, "Cu 3d": 0.061}}, "structure": {"cell": {"a": 4.386, "c": 10.772}, "sites": [["Mg", "2c", 0, 0, 0.2476], ["Mg", "2d", "1/3", "2/3", 0.082], ["Mg", "2d", "1/3", "2/3", 0.5834], ["Ir", "2d", "1/3", "2/3", 0.8319], ["Cu", "1a", 0, 0, 0], ["Cu", "1b", 0, 0, 0.5], ["Cu", "2d", "1/3", "2/3", 0.3263]], "relaxed_in": "r²SCAN", "starting_structure": "a calculated one from the Alexandria database"}, "ground_state": {"method": "r²SCAN", "program": "our DFT code", "energy_above_hull_meV_per_atom": 58, "magnetic_order": "none"}, "notes_on_the_results": {"notes": ["Within 1.5 eV of the Fermi level the density of states, per eV and atom and averaged over about 0.1 eV, is highest (0.82) at the lower end of that range. Within 1.5 eV of the Fermi level it is lowest (0.23) at the upper end of that range.", "The rest of the states lies in shells that aren't named, such as most elements' outer s, or in no orbital, as between the atoms. At the Fermi level it is so large that the named shells are a poor description. Most metals' empty p shells aren't projected on, so their neighbours' counts and shares take in part of that weight."]}, "run_times": {"this_property": ["Our DFT code, r²SCAN single point with density of states (12 atoms, 324 k-points, 1,734-point k-mesh for the density of states): 21 s on 16 vCPUs (AMD EPYC)."]}}